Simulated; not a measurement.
{"material": "amorphous SiO₂/largely crystalline HfO₂ with an oxide layer of 50% Ag and 50% Lu, at 10.9×10¹⁴ cations/cm²", "family": "thinner and thicker dipole layers between amorphous silica and largely crystalline hafnia", "design": {"dopant": "Lu", "codopant": "Ag", "share": 50, "cations": 12}, "added_cations_1e14_per_cm2": {"Ag": 5.44, "Lu": 5.44}, "method": "Learned potentials made this structure. NEP89 quenched the two films, and PET-MAD relaxed them, and then, with every mass set to 25 u, melted the middle of the stack at 5000 K, held it at 3200 K for 4.5 ps, cooled it to 1400 K in 9 ps and then to 100 K, and relaxed it. r²SCAN at 500 eV (PAW, Γ point, dipole correction) then relaxed it for up to 12 steps, towards 0.12 eV/Å. Atoms tagged 0 stayed where the potentials put them, and those tagged 2 moved as one body. The undoped stacks' and crystalline oxides' values were calculated beforehand in the DFT code, with the same PAW files. A threshold shift is the vacuum step of a blank, which is the same stack with a layer of HfO₂, less this stack's. The blank's layer has as many cations as this one. What HSE06 adds to the blank is taken from a blank with eight. No cell was tested for whether bonds still join the silica to the hafnia.", "check_against_measurements": "At this dose the method failed its check. With La, Al and Y, mean shifts from the blank were 0.37 V off, where predicting no shift gives 0.29, though the three came out in the measured order. From the stack with no layer, which wasn't the check's zero, they were 0.20 V off. The measured values were interpolated or scaled from other doses, and the other elements and quantities are unchecked at this one. No measured shift was compared for Ag. No measured shift was compared for Lu.", "limits": "There is no silicon channel, gate metal or fixed charge, and the layer was put at the interface by hand. The potentials have no explicit long-range electrostatics. PET-MAD's energies favour large dipoles more than r²SCAN's do, so it probably exaggerates differences between layers. The slab's free faces can set its gap. The melt's height is fixed by an assumed volume for each oxide, which the added thickness mostly repeats.", "note": "This is one small glass. Its step scatters from glass to glass by 0.6 to 1.2 V, depending on the layer, so only the mean of many is a prediction. A state's shares are as the DFT code divides it among the atoms, and another division would give other shares.", "zero_of_the_shifts": "The blank only adds HfO₂ to HfO₂, which should shift nothing, yet its vacuum step lies 0.41 ± 0.05 V from that of the stack with no layer, for an unknown cause. So the zero of these shifts is unsure by about that much, and those from the blank were mostly more negative than the measured ones.", "threshold_shift_of_all_cells_V": {"mean": -1.001, "standard_error": 0.092, "cells": 122, "mean_from_the_stack_with_no_layer": -0.573}, "r2SCAN": {"vacuum_step_hafnia_less_silica_eV": 0.266, "slab_gap_eV": 2.717, "highest_filled_state_shares": {"O": 0.47, "Si": 0.02, "Hf": 0.0, "Ag": 0.5, "Lu": 0.01}, "lowest_empty_state_shares": {"O": 0.51, "Si": 0.07, "Hf": 0.02, "Ag": 0.35, "Lu": 0.06}, "threshold_shift_V": -1.665, "largest_force_left_eV_per_angstrom": 0.103, "dopants": {"Ag": {"effective_coordination_number": 3.55, "oxygen_bond_angstrom": 2.322, "share_of_its_oxygens_on_Si": 0.48, "share_of_its_oxygens_on_Hf": 0.48}, "Lu": {"effective_coordination_number": 4.59, "oxygen_bond_angstrom": 2.17, "share_of_its_oxygens_on_Si": 0.48, "share_of_its_oxygens_on_Hf": 0.56}}, "Si_O_Si_bridges": 42, "oxygens_on_one_Si": 12, "O_O_bonds": 0}, "structure_from_the_learned_potentials": {"cell_angstrom": [10.5, 10.5, 30.0], "elements": "O Si O O O Si Si Si Si O O Si O O Si O O Si O O O Si O O O O O Si Si Si O O O O O Si O Si O Si O O O Si Si O O O Si Si O O Si O Si O O O O O O Si O O Si O O O O O O Si Hf O O Hf O Hf O Hf O O Hf O Hf O O O O O Hf Hf Hf O O Hf O O O Hf O Hf O Hf O O O O Hf Hf Hf Hf O Hf O O O Hf O O O O O Hf O Hf O O O O Hf O O O O Hf O O O O O Hf O O Ag O O O O Ag Lu Lu Ag O O Lu O Lu Ag O Ag Lu Lu O O O Ag O", "tags": "000101101000011110101101111000110100010111000001100111101000011001010111222211211122221111112221221122221111221112222112212122111112211121222211111111111111111111111111", "positions_angstrom": [[9.705, 2.914, 5.38], [5.353, 4.503, 6.791], [2.316, 9.972, 5.905], [5.927, 3.667, 10.717], [0.91, 6.389, 7.72], [9.3, 6.214, 11.979], [5.343, 10.254, 11.758], [0.956, 6.766, 6.121], [1.795, 7.11, 11.704], [6.154, 0.969, 7.986], [7.594, 1.298, 5.818], [10.492, 2.656, 8.53], [0.578, 3.699, 7.435], [7.697, 8.549, 10.394], [4.735, 2.591, 11.112], [1.782, 7.424, 10.114], [1.988, 10.374, 10.612], [9.18, 1.547, 6.157], [5.389, 10.088, 10.148], [6.654, 5.392, 6.411], [10.371, 1.772, 12.074], [2.335, 9.943, 12.152], [1.204, 1.643, 8.908], [9.131, 9.855, 12.329], [8.422, 7.419, 12.675], [7.812, 1.225, 11.166], [1.437, 3.922, 13.755], [7.882, 5.614, 7.417], [3.874, 9.891, 6.441], [2.011, 6.292, 8.906], [0.433, 6.281, 12.111], [6.409, 6.224, 10.089], [5.508, 2.968, 6.274], [3.023, 6.378, 12.398], [10.183, 0.298, 5.807], [0.75, 9.684, 6.37], [4.953, 0.424, 5.739], [7.755, 7.103, 9.699], [9.308, 1.839, 7.755], [2.156, 0.519, 15.078], [9.94, 0.071, 10.032], [1.653, 9.66, 15.911], [0.666, 5.363, 5.298], [6.073, 1.426, 6.421], [3.725, 6.947, 6.604], [9.153, 5.271, 6.572], [5.13, 4.514, 8.412], [1.957, 4.926, 9.751], [1.085, 3.47, 15.248], [10.303, 4.247, 6.114], [4.221, 5.457, 6.146], [9.993, 3.381, 9.837], [0.9, 0.095, 9.38], [0.688, 6.761, 17.154], [6.309, 4.7, 9.529], [3.804, 10.355, 8.005], [9.134, 4.744, 12.578], [2.442, 7.147, 5.668], [4.506, 8.368, 6.366], [0.769, 9.697, 8.003], [0.193, 8.203, 5.904], [7.916, 8.842, 11.986], [6.496, 9.419, 12.521], [7.91, 7.113, 8.067], [4.909, 0.551, 8.955], [1.527, 8.562, 12.453], [7.689, 4.542, 8.638], [4.296, 1.873, 9.702], [3.37, 6.848, 8.2], [5.293, 1.384, 12.103], [9.016, 6.341, 10.382], [9.316, 0.758, 11.391], [0.919, 6.585, 24.263], [0.911, 2.583, 22.695], [0.919, 5.108, 22.879], [4.417, 1.331, 24.276], [7.394, 6.073, 20.13], [9.54, 0.082, 19.45], [2.669, 5.435, 24.696], [0.879, 4.883, 20.55], [2.191, 4.062, 16.324], [9.633, 9.155, 20.986], [6.166, 3.994, 23.169], [6.169, 0.183, 24.702], [0.915, 1.328, 24.275], [7.915, 10.362, 22.881], [8.988, 8.709, 18.53], [2.677, 3.936, 20.999], [2.492, 9.265, 21.021], [3.682, 0.728, 15.582], [0.164, 8.58, 17.059], [2.512, 0.258, 19.558], [7.918, 6.584, 24.266], [4.414, 7.832, 22.688], [0.917, 10.363, 22.874], [2.364, 5.671, 17.792], [2.666, 2.625, 24.65], [7.912, 2.584, 22.69], [8.172, 3.569, 18.446], [7.86, 7.933, 20.359], [6.17, 7.874, 24.643], [7.916, 1.333, 24.274], [4.418, 10.359, 22.887], [2.667, 3.993, 23.174], [9.681, 3.899, 21.038], [6.34, 9.193, 21.034], [6.464, 8.302, 18.824], [7.118, 2.796, 16.042], [6.167, 9.246, 23.171], [9.666, 9.249, 23.16], [7.329, 8.323, 16.92], [7.404, 1.673, 17.654], [9.425, 1.032, 17.637], [4.418, 6.579, 24.271], [2.661, 7.877, 24.641], [9.66, 2.629, 24.652], [7.913, 7.834, 22.681], [0.94, 8.022, 20.519], [5.543, 2.112, 18.474], [9.668, 5.439, 24.693], [4.416, 5.108, 22.88], [0.979, 9.318, 18.849], [9.668, 7.88, 24.631], [4.333, 3.06, 20.152], [4.414, 2.58, 22.69], [2.666, 9.245, 23.166], [3.428, 7.056, 16.951], [7.546, 6.357, 16.744], [3.866, 4.274, 18.494], [4.636, 4.002, 15.044], [7.865, 4.225, 20.305], [9.668, 0.185, 24.691], [6.167, 5.433, 24.694], [2.159, 6.506, 19.765], [2.62, 1.73, 18.122], [5.748, 10.271, 19.376], [2.662, 0.182, 24.694], [6.536, 10.388, 17.364], [7.917, 5.112, 22.878], [0.919, 7.834, 22.677], [6.164, 2.625, 24.645], [9.665, 3.996, 23.175], [4.196, 1.032, 20.369], [5.746, 8.293, 15.759], [7.898, 3.092, 12.141], [1.243, 1.822, 15.517], [9.076, 8.759, 15.902], [3.542, 3.316, 11.857], [6.031, 3.764, 20.931], [4.384, 7.178, 20.493], [0.483, 3.734, 11.598], [8.299, 4.491, 16.513], [10.291, 8.832, 14.064], [0.627, 1.256, 19.757], [3.925, 9.671, 12.267], [3.994, 9.061, 16.51], [7.665, 0.759, 19.65], [3.422, 4.642, 13.449], [5.324, 5.959, 15.834], [0.83, 4.338, 18.691], [6.08, 2.334, 14.126], [0.642, 2.422, 17.858], [4.119, 2.78, 16.843], [3.953, 9.701, 18.52], [10.134, 6.519, 20.534], [10.168, 3.745, 15.936], [2.926, 3.392, 8.484], [1.978, 0.362, 13.457]]}, "structure_after_r2SCAN": {"cell_angstrom": [10.5, 10.5, 30.0], "elements": "O Si O O O Si Si Si Si O O Si O O Si O O Si O O O Si O O O O O Si Si Si O O O O O Si O Si O Si O O O Si Si O O O Si Si O O Si O Si O O O O O O Si O O Si O O O O O O Si Hf O O Hf O Hf O Hf O O Hf O Hf O O O O O Hf Hf Hf O O Hf O O O Hf O Hf O Hf O O O O Hf Hf Hf Hf O Hf O O O Hf O O O O O Hf O Hf O O O O Hf O O O O Hf O O O O O Hf O O Ag O O O O Ag Lu Lu Ag O O Lu O Lu Ag O Ag Lu Lu O O O Ag O", "tags": "000101101000011110101101111000110100010111000001100111101000011001010111222211211122221111112221221122221111221112222112212122111112211121222211111111111111111111111111", "positions_angstrom": [[9.705, 2.914, 5.38], [5.353, 4.503, 6.791], [2.316, 9.972, 5.905], [5.964, 3.646, 10.692], [0.91, 6.389, 7.72], [9.35, 6.236, 11.962], [5.405, 10.248, 11.716], [0.956, 6.766, 6.121], [1.847, 7.147, 11.675], [6.154, 0.969, 7.986], [7.594, 1.298, 5.818], [10.492, 2.656, 8.53], [0.578, 3.699, 7.435], [7.732, 8.556, 10.381], [4.758, 2.6, 11.104], [1.786, 7.436, 10.082], [2.089, 10.372, 10.515], [9.18, 1.547, 6.157], [5.43, 10.072, 10.109], [6.654, 5.392, 6.411], [10.441, 1.784, 11.989], [2.437, 9.985, 12.055], [1.204, 1.643, 8.908], [9.158, 9.879, 12.318], [8.44, 7.421, 12.651], [7.859, 1.248, 11.132], [1.496, 3.953, 13.515], [7.882, 5.614, 7.417], [3.874, 9.891, 6.441], [2.011, 6.292, 8.906], [0.472, 6.375, 12.107], [6.434, 6.22, 10.096], [5.508, 2.968, 6.274], [3.099, 6.434, 12.329], [10.183, 0.298, 5.807], [0.75, 9.684, 6.37], [4.953, 0.424, 5.739], [7.781, 7.106, 9.701], [9.308, 1.839, 7.755], [2.374, 0.632, 14.888], [9.986, 0.029, 10.042], [1.913, 9.774, 15.7], [0.666, 5.363, 5.298], [6.073, 1.426, 6.421], [3.725, 6.947, 6.604], [9.153, 5.271, 6.572], [5.13, 4.514, 8.412], [1.954, 4.919, 9.741], [1.276, 3.566, 15.036], [10.303, 4.247, 6.114], [4.221, 5.457, 6.146], [9.968, 3.408, 9.801], [0.925, 0.089, 9.366], [0.925, 6.842, 16.839], [6.318, 4.701, 9.527], [3.804, 10.355, 8.005], [9.215, 4.77, 12.564], [2.442, 7.147, 5.668], [4.506, 8.368, 6.366], [0.769, 9.697, 8.003], [0.193, 8.203, 5.904], [7.962, 8.853, 11.972], [6.547, 9.436, 12.502], [7.91, 7.113, 8.067], [4.909, 0.551, 8.955], [1.618, 8.622, 12.39], [7.689, 4.542, 8.638], [4.294, 1.873, 9.699], [3.37, 6.848, 8.2], [5.314, 1.369, 12.053], [9.053, 6.346, 10.365], [9.355, 0.769, 11.373], [1.165, 6.646, 23.922], [1.156, 2.644, 22.354], [1.164, 5.169, 22.538], [4.663, 1.392, 23.934], [7.656, 6.12, 19.768], [9.76, 0.138, 19.166], [2.914, 5.496, 24.354], [1.13, 4.974, 20.215], [2.521, 4.298, 15.825], [9.87, 9.212, 20.666], [6.412, 4.055, 22.828], [6.415, 0.244, 24.361], [1.161, 1.389, 23.934], [8.161, 10.423, 22.54], [9.209, 8.77, 18.232], [2.919, 4.006, 20.663], [2.748, 9.336, 20.681], [3.926, 0.857, 15.29], [0.39, 8.651, 16.788], [2.755, 0.331, 19.242], [8.163, 6.645, 23.925], [4.659, 7.893, 22.347], [1.163, 10.424, 22.533], [2.631, 5.784, 17.48], [2.911, 2.686, 24.308], [8.158, 2.646, 22.348], [8.42, 3.608, 18.165], [8.117, 7.972, 20.036], [6.415, 7.935, 24.302], [8.162, 1.394, 23.932], [4.664, 10.42, 22.545], [2.913, 4.054, 22.832], [9.944, 3.979, 20.695], [6.584, 9.256, 20.707], [6.677, 8.365, 18.512], [7.444, 2.834, 15.727], [6.412, 9.307, 22.83], [9.912, 9.31, 22.818], [7.554, 8.404, 16.623], [7.65, 1.72, 17.343], [9.651, 1.055, 17.342], [4.663, 6.64, 23.929], [2.906, 7.938, 24.299], [9.905, 2.69, 24.31], [8.158, 7.895, 22.34], [1.187, 8.095, 20.203], [5.782, 2.2, 18.135], [9.914, 5.5, 24.352], [4.662, 5.169, 22.539], [1.19, 9.411, 18.549], [9.913, 7.941, 24.289], [4.571, 3.141, 19.838], [4.659, 2.642, 22.349], [2.911, 9.306, 22.824], [3.667, 7.177, 16.639], [7.799, 6.452, 16.492], [4.101, 4.368, 18.16], [5.0, 4.071, 14.804], [8.107, 4.281, 20.018], [9.914, 0.246, 24.35], [6.413, 5.494, 24.353], [2.396, 6.592, 19.44], [2.838, 1.843, 17.835], [5.984, 10.342, 19.077], [2.908, 0.244, 24.353], [6.739, 10.45, 17.034], [8.162, 5.173, 22.537], [1.165, 7.895, 22.336], [6.41, 2.686, 24.303], [9.911, 4.057, 22.833], [4.439, 1.107, 20.035], [6.001, 8.338, 15.411], [7.984, 3.134, 12.079], [1.488, 1.94, 15.354], [9.296, 8.859, 15.63], [3.596, 3.366, 11.844], [6.265, 3.831, 20.604], [4.716, 7.403, 20.075], [0.583, 3.76, 11.507], [8.521, 4.58, 16.25], [10.489, 8.785, 13.897], [0.842, 1.305, 19.488], [4.001, 9.624, 12.208], [4.266, 9.157, 16.191], [7.877, 0.82, 19.334], [3.52, 4.734, 13.467], [5.66, 6.071, 15.365], [1.13, 4.418, 18.356], [6.246, 2.19, 14.014], [0.823, 2.472, 17.642], [4.376, 2.867, 16.575], [4.179, 9.784, 18.197], [10.368, 6.605, 20.193], [10.424, 3.826, 15.819], [2.933, 3.38, 8.465], [2.112, 0.496, 13.277]]}, "run_times": ["melt and quench of 2 cells with the learned potential PET-MAD, 64 runs (168 atoms): 2,308 to 5,326 s each on 4 vCPUs (AMD EPYC, Intel Xeon).", "r²SCAN relaxation, 125 runs (168 atoms): 147 to 1,434 s each on 16 vCPUs (AMD EPYC, Intel Xeon).", "HSE06 single point, 4 runs (168 atoms): 546 to 1,213 s each on 16 vCPUs (AMD EPYC, Intel Xeon)."]}